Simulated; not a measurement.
{"formula": "SrAg2RhF8", "space_group": "P2/m", "property": "plasma frequency and Fermi velocity", "method": {"name": "r²SCAN", "program": "The DFT code and BoltzTraP2 26.3.1", "known_error": "In our tests on 28 metals, its plasma frequencies missed the measured ones by 13% in the median and were mostly too high, most of all in the magnets Fe and FeSn, at 1.7 and 2.6 times the measured."}, "notes": ["BoltzTraP2 interpolated the bands from 941 irreducible k-points. The sums over the Fermi surface are at 300 K, without spin–orbit coupling. The plasma frequency is Drude's, unscreened. All electrons are taken to have one mean free path λ, which isn't calculated. Correlations that make electrons heavier are left out.", "These are the figures of the magnetic order that is given, and can change much with that order.", "The remaining notes are on the crystal's structure and ground state.", "Without a U, r²SCAN can turn an insulating oxide or halide with moments into a metal.", "r²SCAN can give a metal moments that are too large, or that the real one lacks, and can choose the wrong order."], "values": {"plasma_frequency_eV": 0.97, "rms_fermi_velocity_1e5_m_per_s": 1.13, "resistivity_times_mean_free_path_1e-16_ohm_m2": 65.2, "lowest_plasma_frequency_eV": 0.73, "highest_plasma_frequency_eV": 1.13, "resistivity_times_mean_free_path_along_best_axis_1e-16_ohm_m2": 53.1, "resistivity_times_mean_free_path_along_worst_axis_1e-16_ohm_m2": 105, "spin_polarisation_of_current_percent": -100}, "structure": {"cell": {"a": 4.327, "b": 7.298, "c": 5.44, "beta": 96.98}, "sites": [["Ag", "2i", 0, 0.2566, 0], ["Sr", "1g", 0.5, 0, 0.5], ["Rh", "1h", 0.5, 0.5, 0.5], ["F", "2m", -0.0051, 0, 0.2472], ["F", "2n", 0.1096, 0.5, 0.281], ["F", "4o", 0.4109, 0.2957, 0.7183]], "relaxed_in": "r²SCAN", "starting_structure": "a calculated one from the Alexandria database"}, "ground_state": {"method": "r²SCAN", "program": "dft", "energy_above_hull_meV_per_atom": 34, "magnetic_order": "ferromagnetic"}, "notes_on_the_results": {"notes": ["The plasma frequency is 1.13 eV along b, 1.02 at 22° from the normal to the bc plane and 0.73 at 14° from [10−1], with a root mean square of 0.97.", "The resistivity times λ is 53.1 × 10⁻¹⁶ Ω m² at 23° from [101], 56.6 along b and 105 at 10° from [10−1], with a harmonic mean of 65.2.", "The mean plasma frequency is 0.01 eV for the majority spin and 0.97 eV for the minority spin, which add in squares. In these sums the two spins have 0.00 and 0.40 states per eV and atom. With one relaxation time, the current's spin polarisation is 100%, in favour of the minority spin.", "The remaining notes are on the crystal's structure and ground state.", "The ground state's Fermi level lies about 0.3 eV below a gap of about 2.0 eV, with 1 hole between them for every 12 atoms."]}, "run_times": {"this_property": ["r²SCAN single point with band energies, 6 runs (12 atoms, 576 k-points, spin-polarised): from 29 s (bands at 140 k-points) to 54 s (bands at 471 k-points) on 16 vCPUs (AMD EPYC), summing to 4.2 min.", "BoltzTraP2, band interpolation and Boltzmann transport, 3 runs (12 atoms, 8 bands): from 5 s (140 irreducible k-points) to 6 s (941 irreducible k-points) on 4 vCPUs (AMD EPYC), summing to 17 s.", "Together these used 68 vCPU-minutes."]}}